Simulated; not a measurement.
{"formula": "Na3Tl2NiO6", "space_group": "C2/m", "property": "Bader charges", "method": {"name": "r²SCAN+U (U = 2.4 eV on Ni), with Bader's analysis of the density", "program": "our DFT code", "known_error": "In our tests on over 100 crystals, our DFT code's and VASP's mean charges of an element differed by 0.01 e in the median, and by about 0.3 e at most, in perchlorates, where our DFT code's match a calculation with all the electrons."}, "notes": ["Sites are numbered by element in the order of the structure's list, and are given only where an element's atoms differ by 0.05 e or more.", "A Bader charge is not an oxidation state: in a salt it's usually smaller, and in an alloy it also counts how the atoms share the space.", "Our own script averages the atoms' charges, and gives any maximum of the density on a bond between two like atoms of a non-metal or metalloid to those atoms.", "The values leave out spin–orbit coupling.", "The remaining notes are on the crystal's structure and ground state.", "In our tests on oxides, the gap in r²SCAN with a U missed measured ones by 0.5 eV on average, and was about as often too wide as too narrow.", "r²SCAN+U can choose the wrong magnetic order, or give one to a crystal that really has none."], "structure": {"cell": {"a": 5.571, "b": 9.819, "c": 5.68, "beta": 108.54}, "sites": [["Na", "2a", 0, 0, 0], ["Na", "4g", 0, 0.3373, 0], ["Tl", "4h", 0, 0.1689, 0.5], ["Ni", "2d", 0, 0.5, 0.5], ["O", "4i", 0.2837, 0, 0.7007], ["O", "8j", 0.2291, 0.3477, 0.7196]], "relaxed_in": "r²SCAN+U (U = 2.4 eV on Ni)", "starting_structure": "a calculated one from the Alexandria database"}, "values": {"mean_charges_e": {"Na": 0.87, "Tl": 1.49, "Ni": 1.43, "O": -1.17}, "charges_of_unlike_sites_e": {"O1": -1.13, "O2": -1.19}, "mean_basin_volumes_Å3": {"Na": 8.0, "Tl": 15.8, "Ni": 8.1, "O": 13.9}}, "ground_state": {"method": "r²SCAN+U", "program": "our DFT code", "energy_above_hull_meV_per_atom": 51, "magnetic_order": "antiferromagnetic"}, "run_times": {"this_property": ["Our DFT code, r²SCAN+U single point with Bader charges (24 atoms, 144 k-points, spin-polarised): 83 s on 16 vCPUs (Intel Xeon)."]}}